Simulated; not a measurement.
{"material": "amorphous SiO₂/largely crystalline HfO₂ with an oxide layer of 75% Sc and 25% In", "family": "dipole layers between amorphous silica and largely crystalline hafnia", "design": {"dopant": "Sc", "codopant": "In", "share": 25}, "added_cations_1e14_per_cm2": {"In": 1.81, "Sc": 5.44}, "method": "Learned potentials made this structure. NEP89 quenched the two films, and PET-MAD relaxed them, and then, with every mass set to 25 u, melted the middle of the stack at 5000 K, held it at 3200 K for 4.5 ps, cooled it to 1400 K in 9 ps and then to 100 K, and relaxed it. r²SCAN at 500 eV (PAW, Γ point, dipole correction) then relaxed it for up to 12 steps, towards 0.12 eV/Å. Atoms tagged 0 stayed where the potentials put them, and those tagged 2 moved as one body. The undoped stacks' and crystalline oxides' values were calculated beforehand in the DFT code, with the same PAW files. A threshold shift is the vacuum step of a blank, which is the same stack with a layer of HfO₂, less this stack's.", "check_against_measurements": "This method missed its check: for six elements, differences between mean shifts were 0.32 V off, where 0.25 was allowed and predicting no change gives 0.44. That supports a large change's direction, and not its size. The other quantities are unchecked. No measured shift was compared for In. Measured with Sc alone, in other stacks: −0.05 V for a whole film of its oxide, with fixed charge taken out (Adachi et al., ECS Transactions 11(4), 157, 2007).", "limits": "There is no silicon channel, gate metal or fixed charge, and the layer was put at the interface by hand. The potentials have no explicit long-range electrostatics. PET-MAD's energies favour large dipoles more than r²SCAN's do, so it probably exaggerates differences between layers. The slab's free faces can set its gap. The melt's height is fixed by an assumed volume for each oxide, which the added thickness mostly repeats.", "note": "This is one small glass. Its step scatters from glass to glass by 0.6 to 1.2 V, depending on the layer, so only the mean of many is a prediction. A state's shares are as the DFT code divides it among the atoms, and another division would give other shares.", "zero_of_the_shifts": "The blank only adds HfO₂ to HfO₂, which should shift nothing, yet its vacuum step lies 0.26 ± 0.05 V from that of the stack with no layer, for an unknown cause. So the zero of these shifts is unsure by about that much, and those from the blank were mostly more negative than the measured ones. This layer's mean shift is negative from the blank and positive from the stack with no layer, so the calculation doesn't show which way it moves a threshold.", "threshold_shift_of_all_cells_V": {"mean": -0.006, "standard_error": 0.071, "cells": 124, "mean_from_the_stack_with_no_layer": 0.261}, "r2SCAN": {"vacuum_step_hafnia_less_silica_eV": -0.441, "slab_gap_eV": 3.435, "highest_filled_state_shares": {"Si": 0.0, "O": 0.95, "Hf": 0.05, "Sc": 0.0, "In": 0.0}, "lowest_empty_state_shares": {"Si": 0.04, "O": 0.54, "Hf": 0.04, "Sc": 0.06, "In": 0.33}, "threshold_shift_V": -0.932, "largest_force_left_eV_per_angstrom": 0.111, "dopants": {"In": {"effective_coordination_number": 3.75, "oxygen_bond_angstrom": 2.05, "share_of_its_oxygens_on_Si": 0.43, "share_of_its_oxygens_on_Hf": 0.43}, "Sc": {"effective_coordination_number": 5.04, "oxygen_bond_angstrom": 2.083, "share_of_its_oxygens_on_Si": 0.28, "share_of_its_oxygens_on_Hf": 0.68}}, "Si_O_Si_bridges": 44, "oxygens_on_one_Si": 8, "O_O_bonds": 0}, "structure_from_the_learned_potentials": {"cell_angstrom": [10.5, 10.5, 28.0], "elements": "Si Si Si O Si O Si O O O O Si Si Si Si O O Si O Si Si O O Si O Si O O Si O O Si O Si O Si Si O Si Si Si O O O O O O O O Si O O O O Si O O O O O O O O O O O O O O O O O O Hf Hf O O O O O O O O O Hf O O O O O O O O Hf O O O Hf O Hf O O Hf O Hf Hf Hf O O O Hf O O Hf Hf O O Hf O O Hf Hf O O O Hf Hf O O Hf Hf O Hf O O O O Hf Hf O O Hf O O O O Sc In O O O O O O In Sc Sc O O O Sc Sc Sc O", "tags": "10111100011101110101110110100110100001000111000001010100100100000101011121111211211122212221211122121122112222222211222211212111121121211212122111111111111111111111", "positions_angstrom": [[4.418, 6.943, 10.388], [4.583, 10.281, 5.925], [5.969, 5.059, 11.876], [0.116, 1.536, 10.137], [9.886, 0.098, 10.387], [8.662, 3.652, 9.795], [7.96, 3.932, 8.311], [3.571, 0.845, 5.167], [2.392, 4.998, 7.429], [2.754, 10.186, 12.166], [5.746, 6.89, 9.452], [8.638, 6.75, 12.023], [2.43, 1.911, 5.684], [3.125, 0.996, 11.238], [4.751, 2.982, 10.279], [2.911, 0.745, 9.654], [4.439, 0.126, 7.528], [1.994, 3.653, 11.38], [9.932, 1.533, 7.183], [9.948, 3.007, 10.589], [9.358, 9.551, 13.368], [4.607, 5.926, 11.646], [4.771, 2.489, 8.706], [3.829, 8.914, 12.547], [5.984, 3.938, 10.662], [3.667, 1.329, 8.33], [3.171, 6.491, 9.501], [2.744, 3.464, 5.256], [8.448, 7.494, 6.482], [9.653, 2.914, 12.155], [5.42, 8.79, 15.892], [3.612, 7.319, 6.212], [1.711, 4.516, 12.705], [7.721, 10.218, 5.744], [0.664, 5.128, 5.563], [2.115, 6.365, 8.261], [6.062, 6.389, 7.951], [0.214, 9.405, 14.325], [2.249, 4.91, 5.804], [8.604, 1.15, 8.037], [9.87, 1.815, 5.58], [3.364, 3.8, 10.54], [10.473, 9.218, 9.71], [9.242, 7.03, 10.53], [9.361, 3.34, 5.242], [0.924, 1.578, 5.115], [7.606, 2.42, 7.852], [9.434, 7.773, 7.76], [8.337, 8.736, 5.442], [10.059, 7.688, 9.259], [4.711, 6.505, 7.09], [4.619, 1.668, 11.279], [7.852, 10.403, 7.356], [8.211, 10.385, 14.11], [9.651, 4.77, 5.986], [9.295, 4.494, 7.558], [0.735, 6.614, 9.028], [6.132, 10.405, 5.398], [3.072, 6.178, 5.156], [0.521, 1.954, 14.88], [4.128, 8.732, 5.626], [7.008, 7.414, 7.176], [8.808, 6.131, 5.652], [6.715, 4.896, 7.94], [2.352, 7.602, 7.222], [9.849, 10.337, 11.996], [8.712, 0.802, 5.0], [4.261, 8.413, 11.062], [2.51, 1.845, 7.311], [8.544, 0.533, 9.564], [7.126, 6.202, 11.771], [0.783, 3.928, 10.348], [8.706, 1.819, 22.926], [3.327, 7.103, 18.875], [8.93, 10.469, 18.616], [2.243, 7.071, 15.953], [5.913, 1.665, 15.63], [8.675, 3.57, 20.972], [10.411, 3.656, 17.342], [6.835, 7.045, 18.735], [1.021, 8.805, 23.0], [4.575, 8.818, 19.343], [6.848, 0.093, 18.688], [2.45, 3.441, 16.675], [4.83, 5.307, 21.456], [8.709, 8.811, 22.936], [8.673, 0.058, 20.98], [4.617, 6.838, 17.437], [5.95, 3.56, 21.16], [3.46, 1.812, 22.938], [8.678, 7.069, 20.971], [3.426, 1.695, 14.499], [0.705, 7.064, 21.171], [3.367, 3.546, 18.722], [9.79, 1.809, 19.3], [9.926, 5.371, 19.361], [3.461, 8.802, 22.926], [7.419, 7.06, 22.553], [0.117, 10.472, 17.199], [10.085, 5.315, 21.458], [4.877, 3.578, 17.248], [6.183, 5.82, 15.769], [7.414, 3.565, 22.552], [3.426, 7.041, 20.978], [8.866, 7.147, 18.662], [3.306, 0.061, 18.877], [10.086, 8.81, 21.469], [3.42, 0.064, 20.982], [3.421, 3.552, 20.972], [3.459, 5.298, 22.932], [10.086, 1.813, 21.465], [1.019, 1.813, 22.995], [1.016, 5.313, 22.99], [7.417, 0.062, 22.56], [6.165, 1.751, 17.798], [10.442, 7.213, 17.183], [0.698, 3.563, 21.174], [2.17, 0.058, 22.57], [6.27, 8.808, 22.984], [0.699, 0.06, 21.186], [8.944, 3.651, 18.763], [6.242, 5.351, 17.806], [6.264, 5.311, 22.982], [4.534, 0.326, 17.337], [8.706, 5.319, 22.923], [0.839, 5.426, 16.983], [4.009, 3.363, 15.415], [9.192, 5.648, 13.108], [4.646, 1.886, 19.333], [2.169, 7.055, 22.563], [1.073, 8.834, 16.426], [2.272, 8.836, 18.194], [4.829, 1.812, 21.462], [9.87, 8.819, 19.413], [6.267, 1.818, 22.985], [8.639, 3.463, 14.854], [8.232, 1.615, 17.223], [4.837, 8.806, 21.46], [4.584, 0.027, 15.243], [5.945, 0.062, 21.176], [8.189, 8.81, 17.53], [2.17, 3.559, 22.561], [5.951, 7.057, 21.162], [4.649, 5.205, 19.343], [8.264, 5.342, 17.52], [2.081, 2.059, 11.94], [4.459, 7.045, 15.487], [7.576, 5.127, 14.458], [2.181, 1.726, 18.588], [2.542, 9.996, 15.474], [3.704, 5.165, 14.706], [8.701, 8.146, 12.861], [6.938, 3.482, 18.619], [2.223, 5.391, 18.511], [8.086, 1.552, 15.162], [0.816, 1.941, 17.02], [6.181, 8.788, 17.833], [6.043, 4.324, 13.293], [0.641, 5.158, 15.039], [3.184, 7.733, 13.439], [1.631, 0.625, 13.997], [2.1, 6.056, 13.999], [10.349, 3.706, 13.806], [4.897, 9.72, 13.42]]}, "structure_after_r2SCAN": {"cell_angstrom": [10.5, 10.5, 28.0], "elements": "Si Si Si O Si O Si O O O O Si Si Si Si O O Si O Si Si O O Si O Si O O Si O O Si O Si O Si Si O Si Si Si O O O O O O O O Si O O O O Si O O O O O O O O O O O O O O O O O O Hf Hf O O O O O O O O O Hf O O O O O O O O Hf O O O Hf O Hf O O Hf O Hf Hf Hf O O O Hf O O Hf Hf O O Hf O O Hf Hf O O O Hf Hf O O Hf Hf O Hf O O O O Hf Hf O O Hf O O O O Sc In O O O O O O In Sc Sc O O O Sc Sc Sc O", "tags": "10111100011101110101110110100110100001000111000001010100100100000101011121111211211122212221211122121122112222222211222211212111121121211212122111111111111111111111", "positions_angstrom": [[4.426, 7.022, 10.354], [4.583, 10.281, 5.925], [5.946, 5.157, 11.907], [0.149, 1.619, 10.012], [9.975, 0.162, 10.301], [8.654, 3.676, 9.794], [7.96, 3.932, 8.311], [3.571, 0.845, 5.167], [2.392, 4.998, 7.429], [2.799, 10.336, 12.097], [5.769, 6.883, 9.452], [8.674, 6.893, 11.956], [2.43, 1.911, 5.684], [3.149, 1.14, 11.184], [4.778, 3.09, 10.231], [2.912, 0.768, 9.639], [4.439, 0.126, 7.528], [2.023, 3.808, 11.252], [9.932, 1.533, 7.183], [9.998, 3.074, 10.529], [9.497, 9.68, 13.27], [4.608, 6.051, 11.652], [4.771, 2.489, 8.706], [3.983, 9.154, 12.39], [5.989, 4.062, 10.663], [3.667, 1.329, 8.33], [3.177, 6.526, 9.491], [2.744, 3.464, 5.256], [8.448, 7.494, 6.482], [9.792, 2.994, 12.104], [5.582, 9.178, 15.585], [3.612, 7.319, 6.212], [1.812, 4.732, 12.538], [7.721, 10.218, 5.744], [0.664, 5.128, 5.563], [2.115, 6.365, 8.261], [6.062, 6.389, 7.951], [0.362, 9.577, 14.196], [2.249, 4.91, 5.804], [8.604, 1.15, 8.037], [9.87, 1.815, 5.58], [3.394, 3.921, 10.41], [10.551, 9.277, 9.619], [9.164, 7.155, 10.433], [9.361, 3.34, 5.242], [0.924, 1.578, 5.115], [7.606, 2.42, 7.852], [9.434, 7.773, 7.76], [8.337, 8.736, 5.442], [10.088, 7.75, 9.224], [4.711, 6.505, 7.09], [4.632, 1.805, 11.244], [7.852, 10.403, 7.356], [8.362, 10.565, 13.957], [9.651, 4.77, 5.986], [9.295, 4.494, 7.558], [0.745, 6.644, 9.042], [6.132, 10.405, 5.398], [3.072, 6.178, 5.156], [0.645, 2.249, 14.714], [4.128, 8.732, 5.626], [7.008, 7.414, 7.176], [8.808, 6.131, 5.652], [6.715, 4.896, 7.94], [2.352, 7.602, 7.222], [10.022, 10.417, 11.894], [8.712, 0.802, 5.0], [4.287, 8.54, 10.909], [2.51, 1.845, 7.311], [8.575, 0.537, 9.558], [7.128, 6.305, 11.894], [0.802, 4.023, 10.221], [8.966, 2.235, 22.574], [3.538, 7.513, 18.547], [9.129, 10.863, 18.302], [2.421, 7.381, 15.769], [6.153, 1.989, 15.285], [8.936, 3.985, 20.619], [10.626, 4.038, 17.029], [7.061, 7.43, 18.41], [1.281, 9.221, 22.647], [4.822, 9.229, 18.996], [7.048, 0.476, 18.349], [2.715, 3.754, 16.384], [5.09, 5.723, 21.104], [8.969, 9.227, 22.583], [8.933, 0.474, 20.627], [4.844, 7.253, 17.141], [6.21, 3.976, 20.807], [3.72, 2.227, 22.586], [8.938, 7.485, 20.618], [3.586, 2.031, 14.204], [0.966, 7.479, 20.818], [3.623, 3.934, 18.359], [10.066, 2.215, 18.937], [10.189, 5.782, 18.974], [3.721, 9.218, 22.574], [7.68, 7.476, 22.2], [0.335, 10.84, 16.924], [10.346, 5.731, 21.105], [5.146, 3.981, 16.866], [6.356, 6.274, 15.464], [7.674, 3.98, 22.2], [3.686, 7.456, 20.626], [9.073, 7.557, 18.344], [3.541, 0.456, 18.552], [10.346, 9.226, 21.116], [3.68, 0.48, 20.629], [3.681, 3.967, 20.62], [3.719, 5.714, 22.58], [10.346, 2.228, 21.112], [1.279, 2.229, 22.642], [1.276, 5.729, 22.638], [7.677, 0.478, 22.208], [6.392, 2.136, 17.454], [10.618, 7.606, 16.889], [0.958, 3.978, 20.821], [2.43, 0.474, 22.217], [6.53, 9.224, 22.631], [0.959, 0.476, 20.834], [9.156, 4.045, 18.425], [6.446, 5.748, 17.487], [6.525, 5.727, 22.629], [4.721, 0.763, 16.987], [8.966, 5.735, 22.57], [1.026, 5.826, 16.778], [4.278, 3.712, 15.053], [9.343, 5.778, 12.917], [4.908, 2.292, 18.983], [2.429, 7.47, 22.21], [1.261, 9.181, 16.185], [2.493, 9.232, 17.928], [5.089, 2.228, 21.109], [10.103, 9.217, 19.072], [6.527, 2.233, 22.633], [8.773, 3.744, 14.681], [8.47, 1.982, 16.927], [5.097, 9.222, 21.107], [4.791, 0.404, 14.929], [6.205, 0.477, 20.823], [8.405, 9.206, 17.203], [2.43, 3.974, 22.208], [6.212, 7.473, 20.809], [4.911, 5.588, 18.999], [8.472, 5.729, 17.162], [2.093, 2.216, 11.829], [4.604, 7.428, 15.194], [7.708, 5.379, 14.306], [2.42, 2.115, 18.347], [2.749, 10.315, 15.208], [3.84, 5.527, 14.478], [8.802, 8.28, 12.794], [7.168, 3.863, 18.278], [2.472, 5.766, 18.232], [8.332, 1.803, 14.876], [1.01, 2.306, 16.853], [6.391, 9.157, 17.49], [6.012, 4.39, 13.321], [0.785, 5.512, 14.827], [3.419, 8.011, 13.361], [1.771, 0.941, 13.838], [2.231, 6.35, 13.792], [10.5, 3.992, 13.693], [5.1, 10.037, 13.095]]}, "run_times": ["melt and quench of 2 cells with the learned potential PET-MAD, 64 runs (164 atoms): 2,433 to 5,319 s each on 4 vCPUs (AMD EPYC, Intel Xeon).", "r²SCAN relaxation, 126 runs (164 atoms): 102 to 1,076 s each on 16 vCPUs (AMD EPYC, Intel Xeon).", "HSE06 single point, 4 runs (164 atoms): 652 to 1,494 s each on 16 vCPUs (AMD EPYC, Intel Xeon)."]}